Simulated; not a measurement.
{"formula": "Hf2AuAl", "space_group": "Amm2", "property": "orbital make-up of the electronic states", "method": {"name": "r²SCAN, with Löwdin's projections of the states", "program": "our DFT code", "known_error": "In our tests on 61 crystals, our DFT code and VASP agreed within 0.05 eV on a centre and 1 point on a share nine times in ten, but another choice of orbitals often changes a share by 10 to 60% of itself, and typically moves a centre by 0.1 eV, or by 0.3 for an early metal's d and 0.7 for a metal's p."}, "notes": ["Our DFT code projects the states on free atoms' orbitals, made orthogonal by Löwdin's method, and our own script averages over energy, so counts and shares are approximate.", "A shell's centre is the mean energy of the middle 80% of its filled states, over all its element's atoms, and its marks are the means around their 10% and 90% points. Its count includes its share of the bonds, so a formally empty shell has one too.", "Energies are from the Fermi level, and states are counted down to −12 eV, or −17 for Hf 5d and Al 3p. A shell may have gaps between its marks, so its centre is a mean and needn't be a level. Weight in a distant band can pull a mark far out, and the centre too.", "Densities of states are of both spins, and are converged to about 5%, except beside narrow peaks and in dips. Those at the Fermi level are averaged over about 0.1 eV, so beside a steep edge they take in its tail.", "The rest of the states lies in shells that aren't named, such as most elements' outer s, or in no orbital, as between the atoms. Most metals' empty p shells aren't projected on, so their neighbours' counts and shares take in part of that weight.", "These states are calculated without spin–orbit coupling, which would split Au 5d and Hf 5d."], "structure": {"cell": {"a": 4.212, "b": 3.324, "c": 11.004}, "sites": [["Hf", "2a", 0, 0, 0], ["Hf", "2b", 0.5, 0, 0.3332], ["Au", "2a", 0, 0, 0.7345], ["Al", "2b", 0.5, 0, 0.5943]], "relaxed_in": "r²SCAN", "starting_structure": "a calculated one from the Alexandria database"}, "values": {"filled_shells": {"Hf 5d": {"electrons_per_atom": 3.1, "centre_eV": -1.95, "lower_mark_eV": -5.7, "upper_mark_eV": -0.2}, "Au 5d": {"electrons_per_atom": 9.5, "centre_eV": -5.6, "lower_mark_eV": -6.3, "upper_mark_eV": -4.1}, "Al 3p": {"electrons_per_atom": 2.5, "centre_eV": -2.86, "lower_mark_eV": -6.6, "upper_mark_eV": -0.6}}, "states_at_the_fermi_level_per_eV_per_atom": 0.79, "mean_states_per_eV_per_atom_in_ranges_from_the_fermi_level": {"−1.5 to 0 eV": 0.77, "−0.3 to 0 eV": 0.86, "0 to 0.3 eV": 0.75, "0 to 1.5 eV": 0.58}, "shares_at_the_fermi_level_percent": {"Hf 5d": 75, "Al 3p": 9, "Au 5d": 5, "the rest": 12}, "states_at_the_fermi_level_per_eV_per_atom_of_its_element": {"Hf 5d": 1.19, "Au 5d": 0.15, "Al 3p": 0.27}}, "ground_state": {"method": "r²SCAN", "program": "our DFT code", "energy_above_hull_meV_per_atom": 53, "magnetic_order": "none"}, "notes_on_the_results": {"notes": ["Within 1.5 eV of the Fermi level the density of states, per eV and atom and averaged over about 0.1 eV, is highest (0.99) at −0.30 eV. It stays above half of that from −1.93 to +1.23 eV, which reaches beyond those 1.5 eV. Within 1.5 eV of the Fermi level it is lowest (0.39) at the upper end of that range."]}, "run_times": {"this_property": ["Our DFT code, r²SCAN single point with density of states (4 atoms, 1,089 k-points, 7,056-point k-mesh for the density of states): 34 s on 16 vCPUs (Intel Xeon)."]}}